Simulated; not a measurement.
{"formula": "PtSnO4", "space_group": "I4_1md", "property": "surface energy and band edges", "of": {"face": "(1 1 0)", "termination": "2 O, with PtSn at 0.89 Å beneath it as cut"}, "method": {"name": "r²SCAN on a slab, with HSE06 for the band edges that are marked so", "program": "dft", "known_error": "In our tests on ten faces, ionisation energies were on average 0.4 eV off in HSE06 and 0.8 in r²SCAN, and up to 1.1 and 1.7 too low (MgO), and seven faces' affinities 0.3 and 0.4 eV off on average, and up to 0.9 and 1.2; the surface energy is untested."}, "notes": ["The band edges are the crystal's own, and leave out the face's states in the gap.", "The cut breaks 6.7 Pt–O (2.02 Å) and 6.7 Sn–O (2.03 Å) bonds per nm², for the two new faces together.", "The slab is bare and stoichiometric. A learned potential (PET-OMat) chose its cut and starting positions, from which r²SCAN relaxed it, with its middle held. A reconstruction may have been missed.", "The values leave out spin–orbit coupling.", "The remaining notes are on the crystal's structure and ground state.", "In our tests on compounds of Rh, Ir, Pd, Pt or Au with oxygen or a halogen, the gap in r²SCAN was typically 30 to 50% narrower than HSE06's, which may itself be too wide."], "structure": {"cell": {"a": 6.564, "c": 6.4}, "sites": [["Pt", "4a", 0, 0, 0], ["Sn", "4a", 0, 0, 0.4945], ["O", "8b", 0, 0.3073, 0.0001], ["O", "8b", 0, 0.309, 0.4929]], "relaxed_in": "r²SCAN", "starting_structure": "a calculated one, made by putting other elements into a structure from the Materials Project or the Crystallography Open Database and relaxing it with the learned potential PET-OMat", "slab": {"atoms": 60, "thickness_A": 23.2, "surface_cell": {"a": 5.64, "b": 5.64, "gamma": 110.8}}}, "values": {"surface_energy_J_per_m2": 1.76, "ionisation_energy_eV": 7.06, "electron_affinity_eV": 5.8, "ionisation_energy_hse06_eV": 8.05, "electron_affinity_hse06_eV": 5.43, "gap_at_face_eV": 0.71, "empty_surface_states_below_conduction_bottom_eV": 0.54, "tensile_surface_stress_averaged_over_directions_N_per_m": 2.1, "outer_atoms_move_out_from_slab_middle_A": {"O": 0.09}}, "ground_state": {"method": "r²SCAN", "program": "dft", "energy_above_hull_meV_per_atom": 18, "magnetic_order": "none"}, "run_times": {"this_property": ["The learned potential PET-OMat, first guess at the structure, which DFT may not use (12 atoms): 11 s on 4 vCPUs (AMD EPYC).", "The learned potential PET-OMat, screening and relaxations of candidate slabs, 4 runs (at most 128 atoms): from 80 s (1 face) to 6.6 min (13 faces) on 16 vCPUs, summing to 13 min.", "r²SCAN relaxation in a fixed cell, 8 runs (cell with vacuum): from 21 s (48 atoms, 9 k-points, 6 steps) to 6.3 min (72 atoms, 28 k-points, 13 steps) on 16 vCPUs, summing to 14 min.", "r²SCAN single point, 20 runs: from 20 s (60 atoms, 16 k-points, cell with vacuum) to 7.5 min (120 atoms, 50 k-points, cell with vacuum) on 16 vCPUs, summing to 38 min.", "r²SCAN single point, 5 runs: from 9 s (12 atoms, 200 k-points) to 34 s (24 atoms, 48 k-points) on 4 vCPUs, summing to 1.8 min.", "r²SCAN single point with band energies, 3 runs (cell with vacuum): from 84 s (60 atoms, 25 k-points, bands at 38 k-points) to 7.1 min (72 atoms, 60 k-points, bands at 22 k-points) on 16 vCPUs (Intel Xeon), summing to 10 min.", "r²SCAN single point with band energies, 2 runs (12 atoms, bands at 1 k-point): 6 s (4×4×4 k-mesh) and 7 s (5×5×5 k-mesh) on 4 vCPUs (Intel Xeon).", "HSE06 single point with band energies (12 atoms, 5×5×5 k-mesh, bands at 4 k-points): 30 s on 16 vCPUs (Intel Xeon).", "HSE06 single point, 3 runs (cell with vacuum): from 42 s (36 atoms, 9 k-points) to 3.6 min (48 atoms, 16 k-points) on 16 vCPUs (Intel Xeon), summing to 7.6 min.", "Together these used 22 vCPU-hours.", "These runs were for 6 cuts of its faces together."]}}